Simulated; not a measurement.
{"formula": "HfBe2", "space_group": "P6/mmm", "property": "optical response and colour of a metal", "method": {"name": "r²SCAN", "program": "dft", "known_error": "In our tests on 21 metals, its reflectance near 633 nm missed the measured one by 4 percentage points in the median, but by 19 to 28 in copper, TiN and AuAl₂, and in an earlier test by 38 in VN."}, "notes": ["The spectrum is that of independent particles, without local fields or spin–orbit coupling. The free electrons' damping isn't calculated, but taken as 0.1 eV. The transitions between bands are smeared by 0.1 eV, and their lifetimes, which would smooth peaks and dips, are left out.", "A reflectance is a flat surface's at normal incidence, and the colour is that of its mirror reflection in daylight. They and ε are means over polarisations. The film is free-standing and has that mean ε, and the sunlight is AM1.5G. The sphere is far smaller than the wavelength, and a value for a range is a mean over photon energy.", "The lowest plasmon is taken as the first energy at which ε₁ rises through zero with an ε₂ under 2, or under 5 if that zero is sharp. The strongest peak of energy loss can lie far higher. Over 8 eV ε₁ often grazes zero, so the plasmon can be many eV wide, and another zero could have counted. Its energy hasn't been tested against measurement."], "structure": {"cell": {"a": 3.778, "c": 3.17}, "sites": [["Hf", "1a", 0, 0, 0], ["Be", "2d", "1/3", "2/3", 0.5]], "relaxed_in": "r²SCAN", "starting_structure": "a calculated one from the Materials Project"}, "values": {"unscreened_plasma_energy_of_free_electrons_eV": 5.55, "least_unscreened_plasma_energy_over_polarisations_eV": 5.11, "polarisation_of_plasmon_and_onset": "along c", "lowest_plasmon_eV": 18.21, "interband_onset_eV": null, "reflectance_percent": {"450 nm": 37, "550 nm": 55, "633 nm": 62, "650 nm": 63}, "permittivity_at_633_nm": {"ε1": -7.4, "ε2": 13}, "interband_ε2": {"0.5 eV": 13, "0.75 eV": 12, "1 eV": 21, "1.25 eV": 32, "1.5 eV": 24, "2 eV": 12, "3 eV": 6.4, "5 eV": 8.2}, "plasmonic_quality_−ε1/ε2_at_633_nm": 0.57, "colour_CIELAB": {"L*": 79, "a*": 0, "b*": 19, "C*": 19}, "sunlight_absorbed_by_an_opaque_piece_percent": 40, "daylight_through_a_10_nm_film_percent": 39, "width_of_hyperbolic_range_eV": 0.0, "absorption_of_a_small_sphere_in_water_um2_per_um3": {"400 to 700 nm": 28, "700 to 1350 nm": 5.4}, "mean_interband_ε2_from_800_to_2500_nm": 21}, "ground_state": {"method": "r²SCAN", "program": "dft", "energy_above_hull_meV_per_atom": 3, "magnetic_order": "none"}, "notes_on_the_results": {"notes": ["The free electrons' plasma energy is 5.55 eV (5.1 across c and 6.3 along c). The plasmon is given for light polarised along c, where the crystal conducts best. That polarisation's ε₁ first rises through zero at 1.20 eV, but with an ε₂ of 22 that is too damped to count as a plasmon. The lowest zero that is sharp, or has little loss, is the plasmon at 18.21 eV.", "Up to 8 eV, the mean ε₂ of the transitions between bands has local peaks of 32 at 1.3 eV and 11 at 5.7 eV. For light polarised along c, the ε₂ of the transitions between bands is already over 1 at 0.3 eV, the lowest energy that is looked at, so no onset is given. A clear window, in which it stays under 1 just above the plasmon, is looked for only where the plasmon lies under 5 eV.", "Between 0.5 and 5 eV, a small sphere of it in water absorbs with its most prominent peak at 2.53 eV, where its cross-section for each volume is 38 μm² per μm³ and ε is −1.5 + 5.3i for the polarisation that absorbs most. The sphere's plasmon needs ε₁ near −3.5 and a small ε₂.", "From 2.73 eV to 4.29 eV, ε₁ is negative for one polarisation and positive for another, and that is the widest of several such stretches. But to count as hyperbolic it has to be larger in size than ε₂ in both, and no such range is 0.05 eV wide. Within that stretch it comes nearest at 3.20 eV, where ε is 3.0 + 4.4i across c and −3.7 + 9.3i along c."]}, "run_times": {"this_property": ["r²SCAN single point with independent-particle optics (3 atoms, 2,016 k-points, 19 empty bands): 2.9 min on 4 vCPUs (AMD EPYC)."]}}